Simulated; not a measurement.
{"guest": "Ta", "face": "Ru(10-15)", "about": "Ta in place of Ru, from the face inwards. That bears on whether it gathers at the face of a growing film of Ru, or is buried in it. The face was cut from the crystal with a = 2.71, c = 4.28 Å. It has narrow (0001) terraces, between steps of both close-packed sorts.", "method": "Plane-wave PAW DFT in VASP 6.6.1, with its usual datasets at 450 eV. rev-vdW-DF2 made the structures, from the proposals of the learned potential PET-MAD. RPBE, BEEF-vdW and r²SCAN+rVV10 are single points on those, with all lengths scaled to each one's own lattice. The face is an ideal one, in a small cell with no other defect, and energies are electronic unless they say otherwise. The slab is Ru78, 9.6 Å thick with its lowest 21 atoms held, in a cell of 1.01 nm² by 23.3 Å. Its k-mesh is 2×3 shifted for structures and 3×4 shifted for energies, which are extrapolated from a Gaussian smearing of 0.2 eV, and have a dipole correction. The slab's runs have no spin, and each state was tested for a magnet from one start in rev-vdW-DF2. Against rev-vdW-DF2's, lengths are +0.9% in RPBE, +0.8% in BEEF-vdW, -0.3% in r²SCAN+rVV10. The guest is counted from solid Ta, and the atom that it replaces from solid Ru.", "search": "One Ru atom was replaced in each of 4 of its planes. At each site, PET-MAD relaxed 32 starts up to 1.5 Å off the site, and DFT the lowest one or two that stayed within 2.4 Å of it and left the other atoms on theirs. Any structure in which whole planes of the film had slid was set aside, even if lower, since these values are for the unfaulted film. The guest may be lower between the atoms, on top of the face, or where a neighbour has filled the site, none of which is sought here, and nor is any barrier.", "known_errors": ["Our check against measurements, mostly quoted ones, had only lone atoms in pure metals, with no halogen and only two on a lattice site. It added the interstitials' zero-point energies. For the deepest H's energy against the enthalpy of solution in the bulk, in 14 cases (H), rev-vdW-DF2 was off by a mean 0.11 eV (24% of their mean size), and by 21% in the changes between them, which met our mark. The first figure is 42% in RPBE, 52% in BEEF-vdW and 23% in r²SCAN+rVV10. For the face's state against the deepest, beside the enthalpy of segregation, in 15 cases (C, S, Si and H), rev-vdW-DF2 was off by a mean 0.29 eV (23% of their mean size), and by 56% in the changes between them, which missed our mark. The first figure is 25% in RPBE, 25% in BEEF-vdW and 30% in r²SCAN+rVV10. Those on a lattice site were off by 0.70 eV (50%) and 0.75 eV (79%), against measurements that we had marked beforehand as weak.", "In random samples, the differences between a case's states and tops moved by a mean 0.01 eV (1% of their mean size) and at most 0.10 eV, in 174 cases, with two more k-points each way in rev-vdW-DF2. Lone atoms' formation energies then moved by a mean 0.01 eV (1% of their mean size) and at most 0.14 eV, in 171 cases. The Bader charges' grid wasn't tested.", "Our DFT code, a second code with its own datasets, differed on the energies between states and tops by a mean 0.02 eV (1% of their mean size) and at most 0.14 eV, in 122 cases, and in r²SCAN+rVV10 by a mean 0.02 eV (1% of their mean size) and at most 0.15 eV, in 122 cases. It didn't repeat the formation energies.", "On lattice sites, a larger slab moved those differences in rev-vdW-DF2 by a mean 0.11 eV (13% of their mean size) and at most 0.53 eV, in 18 cases, and the formation energies by a mean 0.09 eV (5% of their mean size) and at most 0.59 eV, in 20 cases.", "Between the atoms, a larger slab moved those differences in rev-vdW-DF2 by a mean 0.08 eV (4% of their mean size) and at most 0.37 eV, in 9 cases, and the formation energies by a mean 0.05 eV (4% of their mean size) and at most 0.20 eV, in 9 cases.", "With three times the starts, on the same potential, 1 of 119 states and 1 of 15 tops were new or over 0.05 eV lower."], "sites": [{"site_under_the_outermost_atoms_Å": 0.0, "the_guest_lies": "in the site", "formation_energy_eV": {"rev-vdW-DF2": -0.96, "RPBE": -0.83, "BEEF-vdW": -0.79, "r²SCAN+rVV10": -1.03, "range": "0.24 eV, 27% of their mean size", "signs": "agree"}, "energy_over_that_at_3.9_Å_eV": {"rev-vdW-DF2": -0.09, "RPBE": 0.05, "BEEF-vdW": 0.12, "r²SCAN+rVV10": -0.09, "range": "0.21 eV, of values near zero", "signs": "differ"}, "in_rev-vdW-DF2": {"move_off_the_site_Å": 0.1, "height_over_the_clean_face's_outermost_atoms_Å": 0.04, "nearest_neighbours_Å": {"Ru": [2.56, 2.59, 2.59, 2.74, 2.74, 2.74, 2.75]}, "bader_charge_e": 0.98, "largest_move_of_a_film_atom_Å": 0.06, "it_and_its_neighbours_Å": "Ta 0.00 0.00 0.04; Ru 0.77 0.09 -2.40; Ru -1.62 1.20 -1.58; Ru -1.32 -1.52 -1.59; Ru -0.20 2.73 0.02; Ru 0.39 -2.71 0.02; Ru 2.38 -1.12 -0.74; Ru 2.09 1.61 -0.74"}}, {"site_under_the_outermost_atoms_Å": 0.8, "the_guest_lies": "in the site", "formation_energy_eV": {"rev-vdW-DF2": -1.13, "RPBE": -1.05, "BEEF-vdW": -1.03, "r²SCAN+rVV10": -1.21, "range": "0.18 eV, 16% of their mean size", "signs": "agree"}, "energy_over_that_at_3.9_Å_eV": {"rev-vdW-DF2": -0.26, "RPBE": -0.17, "BEEF-vdW": -0.12, "r²SCAN+rVV10": -0.28, "range": "0.16 eV, 77% of their mean size", "signs": "agree"}, "in_rev-vdW-DF2": {"move_off_the_site_Å": 0.13, "height_over_the_clean_face's_outermost_atoms_Å": -0.63, "nearest_neighbours_Å": {"Ru": [2.64, 2.65, 2.67, 2.67, 2.67, 2.74, 2.75, 2.76, 2.76]}, "bader_charge_e": 1.12, "largest_move_of_a_film_atom_Å": 0.05, "it_and_its_neighbours_Å": "Ta 0.00 0.00 -0.63; Ru -2.31 1.10 0.03; Ru -2.02 -1.58 0.03; Ru 0.73 0.08 -3.19; Ru -1.60 1.19 -2.41; Ru -1.31 -1.51 -2.41; Ru 2.35 -1.13 -1.48; Ru 2.06 1.60 -1.48; Ru -0.32 2.73 -0.74; Ru 0.27 -2.74 -0.74"}}, {"site_under_the_outermost_atoms_Å": 2.3, "the_guest_lies": "in the site", "formation_energy_eV": {"rev-vdW-DF2": -1.15, "RPBE": -1.15, "BEEF-vdW": -1.19, "r²SCAN+rVV10": -1.24, "range": "0.09 eV, 8% of their mean size", "signs": "agree"}, "energy_over_that_at_3.9_Å_eV": {"rev-vdW-DF2": -0.27, "RPBE": -0.27, "BEEF-vdW": -0.28, "r²SCAN+rVV10": -0.31, "range": "0.04 eV, 14% of their mean size", "signs": "agree"}, "in_rev-vdW-DF2": {"move_off_the_site_Å": 0.05, "height_over_the_clean_face's_outermost_atoms_Å": -2.24, "nearest_neighbours_Å": {"Ru": [2.55, 2.55, 2.61, 2.71, 2.71, 2.73, 2.73, 2.74, 2.74, 2.74, 2.77, 2.77]}, "bader_charge_e": 1.29, "largest_move_of_a_film_atom_Å": 0.08, "it_and_its_neighbours_Å": "Ta 0.00 0.00 -2.24; Ru -0.14 1.37 -0.10; Ru 0.16 -1.37 -0.10; Ru 2.19 0.23 -0.85; Ru -1.63 1.20 -4.04; Ru -1.34 -1.52 -4.04; Ru 0.30 -2.72 -2.27; Ru -0.29 2.72 -2.27; Ru 2.06 1.60 -3.08; Ru 2.35 -1.13 -3.08; Ru 0.73 0.08 -4.89; Ru -2.09 -1.61 -1.41; Ru -2.39 1.12 -1.41"}}, {"site_under_the_outermost_atoms_Å": 3.9, "the_guest_lies": "in the site", "formation_energy_eV": {"rev-vdW-DF2": -0.88, "RPBE": -0.88, "BEEF-vdW": -0.91, "r²SCAN+rVV10": -0.93, "range": "0.05 eV, 6% of their mean size", "signs": "agree"}, "in_rev-vdW-DF2": {"move_off_the_site_Å": 0.05, "height_over_the_clean_face's_outermost_atoms_Å": -3.84, "nearest_neighbours_Å": {"Ru": [2.67, 2.7, 2.7, 2.71, 2.71, 2.73, 2.73, 2.73, 2.74, 2.74, 2.74, 2.74]}, "bader_charge_e": 1.25, "largest_move_of_a_film_atom_Å": 0.08, "it_and_its_neighbours_Å": "Ta 0.00 0.00 -3.84; Ru 2.22 0.24 -2.38; Ru -1.64 1.19 -5.63; Ru -0.19 1.34 -1.50; Ru 0.10 -1.35 -1.50; Ru -1.35 -1.51 -5.63; Ru 0.72 0.08 -6.47; Ru -0.32 2.71 -3.87; Ru 0.27 -2.72 -3.87; Ru -2.39 1.10 -3.07; Ru -2.10 -1.59 -3.07; Ru 2.06 1.60 -4.68; Ru 2.35 -1.12 -4.68"}}], "run_times": ["rev-vdW-DF2 single points on a crystal at several volumes in VASP, 2 runs (1 to 2 atoms): 370 to 398 s each on 16 vCPUs (AMD EPYC).", "RPBE single points on a crystal at several volumes in VASP, 2 runs (1 to 2 atoms): 25 to 45 s each on 16 vCPUs (AMD EPYC).", "BEEF-vdW single points on a crystal at several volumes in VASP, 2 runs (1 to 2 atoms): 384 to 386 s each on 16 vCPUs (AMD EPYC).", "r²SCAN+rVV10 single points on a crystal at several volumes in VASP, 2 runs (1 to 2 atoms): 97 to 132 s each on 16 vCPUs (AMD EPYC).", "a search with the learned potential PET-MAD, 5 runs (78 atoms): 43 to 77 s each on 16 vCPUs (AMD EPYC, Intel Xeon).", "rev-vdW-DF2 relaxation of a slab in VASP, with the learned potential PET-MAD choosing the steps, 6 runs (78 atoms): 1,938 to 2,516 s each on 16 vCPUs (AMD EPYC, Intel Xeon).", "rev-vdW-DF2 single point on a slab in VASP, with Bader's charges by critic2, 5 runs (78 atoms): 1,188 to 2,109 s each on 16 vCPUs (AMD EPYC).", "RPBE, BEEF-vdW and r²SCAN+rVV10 single points on a slab in VASP, 5 runs (78 atoms): 4,668 to 12,183 s each on 16 vCPUs (AMD EPYC).", "rev-vdW-DF2 test for spin in VASP, 5 runs (78 atoms): 2,540 to 5,601 s each on 16 vCPUs (AMD EPYC, Intel Xeon)."]}